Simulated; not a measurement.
{"formula": "BaIn2O4", "space_group": "P2_1/m", "property": "point defect", "of": {"defect": "N on O's site", "site": ["O", "2e", 0.1454, 0.25, 0.0702]}, "method": {"name": "HSE06 supercell at one k-point, with the atoms held where r²SCAN left them after a search in PBEsol, and corrected for its size", "program": "VASP 6.6.1, with our DFT code for the band gap and the permittivities, and pydefect 0.10.1 for the correction"}, "notes": ["The remaining notes are on the crystal's structure and ground state.", "The gap in r²SCAN is typically 20 to 30% too narrow, by our tests."], "caution": "Some of these results are doubtful; see the notes after them.", "values": {"host_band_gap_eV": 3.7, "stable_charges": [3, 0, -1], "further_charges_may_be_stable": true, "transition_levels": [{"charges": "+3/0", "above_valence_band_eV": 1.29, "below_conduction_band_eV": 2.42}, {"charges": "0/-1", "above_valence_band_eV": 1.7, "below_conduction_band_eV": 2.0}]}, "structure": {"cell": {"a": 6.379, "b": 4.352, "c": 8.09, "beta": 101.19}, "sites": [["Ba", "2e", 0.2315, 0.25, 0.4267], ["In", "2e", 0.3457, 0.25, 0.8684], ["In", "2e", 0.8442, 0.25, 0.8883], ["O", "2e", 0.0396, 0.25, 0.6946], ["O", "2e", 0.1454, 0.25, 0.0702], ["O", "2e", 0.5593, 0.25, 0.6895], ["O", "2e", 0.6376, 0.25, 0.0693]], "relaxed_in": "r²SCAN", "starting_structure": "a calculated one from the Open Quantum Materials Database"}, "ground_state": {"method": "r²SCAN", "program": "our DFT code", "energy_above_hull_meV_per_atom": 0, "magnetic_order": "none"}, "notes_on_the_results": {"notes": ["Charges from +3 to −1 were calculated, in a supercell of 70 atoms whose images lie 10.2 Å apart. There, at one mean-value k-point, away from Γ, VASP relaxed 21 defect structures with PBEsol, and then, with r²SCAN, the best at each charge that the defect held. A relaxation stops, often at its first step in the second functional, once it is predicted to gain under 4 meV more in the first or 8 meV in the second, and that gain is counted. One that runs out of steps may have up to 50 meV left. The size correction (after Kumagai and Oba) uses a static permittivity of 10.5 to 13.6 by axis. Of three sites it is on the one that is lowest at a charge of −1, by 0.13 and 0.40 eV in PBEsol. Its other charges were started only there, and on another site its levels may differ. Of the four sites that O has, only three were calculated.", "VASP then ran HSE06 on five of the defect's structures and on the perfect cell, with the atoms held. Those are the states that were stable in r²SCAN or might become so, and the hybrid hasn't tested any other charge. The valence-band top is the perfect cell's highest level, moved by r²SCAN's step from its k-point to the true top, and the gap of 3.7 eV is HSE06's by our DFT code.", "As the Fermi level rises through the gap, the defect's charge goes from +3 to 0, then −1. (+3/0) lies 1.29 eV above the valence-band top and 2.42 eV below the conduction-band bottom. It takes more than one electron at once (negative U), and there the charge +2 lies 0.24 eV higher and +1 lies 0.51 eV higher. (0/−1) lies 1.70 eV above the valence-band top and 2.00 eV below the conduction-band bottom.", "Counting from the valence-band top, the study from r²SCAN's energies, in the same gap, has (+3/0) at 1.18 eV; (0/−1) at 1.81 eV.", "At a charge of −1, it has 4 In at 2.14 to 2.19 Å and 1 Ba at 2.80 Å, where O had 4 In at 2.18 to 2.26 Å and 1 Ba at 2.83 Å. At a charge of 0, with one unpaired electron and 69% of the atoms' spin on one N, it has 4 In at 2.20 to 2.33 Å and 1 Ba at 2.82 Å, where O had 4 In at 2.18 to 2.26 Å and 1 Ba at 2.83 Å. At a charge of +3, with two unpaired electrons and 83% of the atoms' spin on one N and one O, it has 1 O at 1.24 Å and 2 In at 2.32 to 2.35 Å, where O had 4 In at 2.18 to 2.26 Å and 1 Ba at 2.83 Å (of which 1 Ba is now 4.87 Å away and 2 In are now 3.70 to 4.84 Å away), and lies 2.7 Å off the site, and one O atom has moved 1.4 Å off its site.", "No charge more positive than +3 was calculated, though it may reach one, so a level may be missing. Each charge's spin was chosen at a k-point that splits degenerate levels, and in PBEsol unless another came close there, so a higher one may be the true one. At a charge of +3 it has moved so far that it is really an interstitial beside a vacancy. Only the nearest neighbours are listed, so longer bonds may be left out.", "HSE06 often makes so wide a gap too narrow, by a few tenths of an eV or, in the widest, by over 2 eV, so levels may lie further from one edge or both than is given, and one just inside the true gap may be missed."], "on_the_method": {"known_error": "Only two deep acceptors' levels were checked, which were 0.06 and 0.13 eV deeper than measured."}}, "run_times": {"this_property": ["Our DFT code, r²SCAN single point (14 atoms, 48 k-points): 9 s on 4 vCPUs (AMD EPYC).", "Our DFT code, HSE06 single point with band energies (14 atoms, 50 k-points, bands at 1 k-point): 73 s on 16 vCPUs (AMD EPYC).", "Our DFT code, r²SCAN single point with band energies (14 atoms, 80 k-points, bands at 4 k-points): 11 s on 4 vCPUs (AMD EPYC).", "Our DFT code, r²SCAN DFPT Γ-point phonons, permittivity and Born charges with their ground state (14 atoms, 72 k-points, further k-points of its own for the field's response): 38 s on 16 vCPUs (AMD EPYC).", "pydefect, finite-size charge corrections, 27 runs: 2 to 3 s each on 4 vCPUs (AMD EPYC), summing to 66 s.", "Its runs, timed or not, include those on the perfect crystal, and the semilocal search for the defect's structures."]}}